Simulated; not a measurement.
{"formula": "Zn2TeSe", "space_group": "R3m", "property": "point defect", "of": {"defect": "Se vacancy"}, "method": {"name": "DD-RSH-CAM supercell at one k-point, with the atoms held where r²SCAN+rVV10 left them after a search in PBEsol, and corrected for its size", "program": "VASP 6.6.1, with our DFT code for the band gap and the permittivities, and pydefect 0.10.1 for the correction", "known_error": "Seven anion vacancies' levels were 0.2 eV from measured ones on average."}, "notes": ["Charges from +2 to 0 were calculated, in a supercell of 48 atoms whose images lie 11.0 Å apart. There, at one mean-value k-point, away from Γ, VASP relaxed seven defect structures with PBEsol, and then, with r²SCAN+rVV10, the best at each charge that the defect held. A relaxation stops, often at its first step in the second functional, once it is predicted to gain under 4 meV more in the first or 8 meV in the second, and that gain is counted. One that runs out of steps may have up to 50 meV left. The size correction (after Kumagai and Oba) uses a static permittivity of 10.0 to 10.2 by axis.", "The remaining notes are on the crystal's structure and ground state.", "Without spin–orbit coupling, a narrow gap in r²SCAN+rVV10 of a compound of Sb, Te, Hg or Tl can be too wide as well as too narrow.", "With spin–orbit coupling a gap in r²SCAN+rVV10 is usually too narrow, so it needn't be nearer the real one than the gap without."], "caution": "Some of these results are doubtful; see the notes after them.", "values": {"host_band_gap_eV": 2.0, "stable_charges": null, "transition_levels": [{"charges": "+2/0", "above_valence_band_eV": 0.84, "below_conduction_band_eV": 1.16}]}, "structure": {"cell": {"a": 4.151, "c": 20.311}, "sites": [["Zn", "3a", 0, 0, 0], ["Zn", "3a", 0, 0, 0.4894], ["Te", "3a", 0, 0, 0.6189], ["Se", "3a", 0, 0, 0.1201]], "relaxed_in": "r²SCAN+rVV10", "starting_structure": "a calculated one from the Materials Project"}, "ground_state": {"method": "r²SCAN+rVV10", "program": "our DFT code", "energy_above_hull_meV_per_atom": 31, "magnetic_order": "none"}, "notes_on_the_results": {"notes": ["VASP then ran DD-RSH-CAM on three of the defect's structures and on the perfect cell, with the atoms held. Those are the states that were stable in r²SCAN or might become so, and the hybrid hasn't tested any other charge. The valence-band top is the perfect cell's highest level, moved by r²SCAN's step from its k-point to the true top, and the gap of 2.0 eV is DD-RSH-CAM's by our DFT code. These values leave out spin–orbit coupling, which narrows the ground state's gap by 0.26 eV. DD-RSH-CAM's share of exact exchange falls from 100% at short range to 14% at long range, which is the inverse of the crystal's electronic permittivity, and is half way between at 0.4 Å.", "The study in r²SCAN has these doubts. A separate search, for the crystal's doping limits, found this defect lower, with a formation energy at the valence-band top of 4.85 eV at a charge of −2. So which charges are stable isn't settled, nor is any level or energy that this undercuts. The hybrid ran only on its structures, so a level beside a charge of −2 isn't settled here either.", "As the Fermi level rises through the gap, the defect's charge seems to go from +2 to 0. (+2/0) lies 0.84 eV above the valence-band top and 1.16 eV below the conduction-band bottom. It takes more than one electron at once (negative U), and there the charge +1 lies 0.43 eV higher. No negative state was found to be stable in the gap.", "Counting from the valence-band top, the study from r²SCAN+rVV10's energies, in HSE06's gap of 1.5 eV, has (+2/0) at 0.59 eV. That puts (+2/0) 0.96 eV below HSE06's conduction-band bottom.", "At a charge of +2, its 4 nearest Zn (at first 2.44 to 2.51 Å away) move about 0.7 Å outwards. At a charge of 0, its 4 nearest Zn (at first 2.44 to 2.51 Å away) move by up to 0.6 Å outwards and 0.7 Å inwards.", "No run was made at a negative charge, since the search stops where PBEsol shows no level of the defect's own for more electrons, so such a state isn't ruled out.", "The remaining notes are on the crystal's structure and ground state.", "Another structure of this formula, one from Alexandria in space group I-42d, lies 17 meV per atom below the crystal."]}, "run_times": {"this_property": ["Our DFT code, r²SCAN DFPT permittivity and Born charges with their ground state (4 atoms, 256 k-points, 864-point k-mesh for the density and further k-points of its own for the field's response): 63 s on 4 vCPUs (AMD EPYC).", "Our DFT code, RPA@r²SCAN dielectric matrix at one q-point with its ground state (4 atoms, 4 k-points, 907 empty bands, 150 eV screening cutoff): 15 s on 16 vCPUs (AMD EPYC).", "Our DFT code, DD-RSH-CAM single point (4 atoms, 196 k-points): 61 s on 16 vCPUs (Intel Xeon).", "Our DFT code, r²SCAN single point, 2 runs (4 atoms): 4 s (108 k-points) and 7 s (392 k-points) on 4 vCPUs.", "Our DFT code, r²SCAN single point with band energies, 3 runs (4 atoms): from 5 s (108 k-points, bands at 68 k-points) to 9 s (108 k-points, bands at 3 k-points) on 4 vCPUs, summing to 19 s.", "Our DFT code, HSE06 single point (4 atoms, 196 k-points): 26 s on 16 vCPUs (Intel Xeon).", "Our DFT code, r²SCAN DFPT Γ-point phonons, permittivity and Born charges with their ground state (4 atoms, 256 k-points, 864-point k-mesh for the density and further k-points of its own for the field's response): 2.5 min on 4 vCPUs (Intel Xeon Platinum 8488C).", "pydefect, finite-size charge corrections, 8 runs: 2 s each on 4 vCPUs, summing to 16 s.", "Its runs, timed or not, include those on the perfect crystal, and the semilocal search for the defect's structures."]}}